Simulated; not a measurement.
{"property": "adsorption energy beyond DFT", "adsorbate": "AcOH", "adsorbate_name": "acetic acid", "adsorbate_formula": "C2H4O2", "surface": "bare Cu(111)", "series": ["Adsorption of the carboxylic acids, RCOOH, on bare Cu(111), changing the group R", "Adsorption of AcOH on the close-packed faces of bare metals, changing the metal", "Adsorption of AcOH on bare Cu, changing the face", "Adsorption of AcOH on the metals, nitrides and oxides that meet in selective deposition, changing the surface"], "definition": "The energy of the slab with one adsorbate, less those of the relaxed clean slab and the free adsorbate, so that a negative one means binding. It has no zero-point, thermal or spin–orbit term.", "slab": "The slab was cut from the bulk crystal, with 4 atomic layers. The lowest 2 are held at the bulk's places. Its cell has 64 Cu, and one adsorbate on one side, which is 1.14 per nm².", "structures": "A value beyond DFT is from single points on r²SCAN+rVV10's lattice and structures, and not at its own minimum. The structure with the adsorbate is the lowest found in which it stays whole, from poses that learned potentials proposed. 1 of its O is bonded to 1 Cu of the surface.", "methods": {"RPA": "Exact exchange and the RPA's correlation on PBEsol's orbitals, with PAW, cutoffs of 570 eV for the orbitals and 200 eV for the response, and the DFT code's own corrections for that cutoff and for the mesh. It takes the whole slab, without spin, in a cell 24 Å high, with a shifted 2×2 mesh, and the free adsorbate in a box. The slab has Fermi–Dirac smearing of 0.1 eV.", "the functionals": "Plane-wave PAW DFT, with a dipole correction and Gaussian smearing of 0.2 eV, extrapolated to none. r²SCAN+rVV10 relaxed the slabs at a cutoff of 570 eV with a shifted 2×2 mesh, and their energies are single points with a shifted 4×4 mesh. rev-vdW-DF2 and vdW-DF2 each relaxed the lowest structure and its references again, with no search of its own (so a looser form may be lower in it) and with the slab scaled to its own lattice, at 510 eV (570 for vdW-DF2). The free adsorbate is in a box, at Γ with 0.01 eV of smearing. The DFT code's cutoffs are the middle of a smooth edge, and its single points have its search for lower electronic states. The slab's runs have no spin."}, "known_errors": {"beyond DFT": "Against 16 measured energies of NH₃ and small organic molecules on Cu, Ag, Au and Pt, RPA erred by 0.12 eV (18%) on average, and missed our marks for changes between like cases; r²SCAN+rVV10 erred by 0.22 eV (31%) in the same cases. In tests of convergence alone, a finer mesh or a higher response cutoff moved the RPA by 0.01 eV (1%) on average.", "the functionals": "Against 16 measured energies of NH₃ and small organic molecules on Cu, Ag, Au and Pt, r²SCAN+rVV10 failed our check. It missed them by 0.22 eV on average (31% of their mean), always binding too strongly, and changes between like cases by 0.22 eV (42%). The other methods' errors in the energies were 11% in rev-vdW-DF2, 34% in vdW-DF2 and 55% in RPBE (4 cases). Against the RPA on its own structures, on Cu, Ru, Mo and TiN, r²SCAN+rVV10 bound molecules more strongly by 0.42 eV on average (44%, in 38 cases), and atoms and radicals by 0.45 eV (12%, in 17). rev-vdW-DF2 did so by 21% and 13%. In 70 random cases, two searches that were at least as thorough as this one differed by over 0.05 eV in five (by up to 1.2 eV, or about 50%), and in a sixth only one of them found a minimum with the molecule whole. So a lower structure is missed in a few per cent or more. In 25 cases, 1.3 to 2 times the area moved the energy by 0.02 eV on average (1%), and 0.19 at most. On ten metallic faces two more held layers moved CO's and O's energies by 0.06 eV on average (2%), and by 0.13 at most."}, "adsorption_energy_eV": {"RPA": -0.35, "r²SCAN+rVV10": -0.67, "rev-vdW-DF2": -0.49, "vdW-DF2": -0.34}, "agreement": "All the methods agree on the sign.", "structure": {"about": "In Å, from the slab's nearest atom, with z along the outward normal.", "cell_ang": [[10.07, 0.0, 0.0], [-5.035, 8.721, 0.0], [0.0, 0.0, 27.0]], "adsorbate": ["C -0.12 0.12 4.41", "C -0.47 -0.20 3.00", "O 0.23 0.17 2.05", "O -1.59 -0.88 2.87", "H -0.78 0.93 4.75", "H 0.91 0.44 4.48", "H -0.31 -0.74 5.05", "H -1.78 -1.03 1.91"], "nearest_atoms_of_the_slab": ["Cu 0.00 0.00 0.00", "Cu -1.27 -2.19 -0.15", "Cu -2.53 0.00 -0.15", "Cu -3.77 -2.17 -0.12", "Cu 1.28 2.21 -0.14", "Cu 2.55 0.00 -0.14", "Cu -1.26 2.21 -0.14", "Cu 1.28 -2.19 -0.14", "Cu -2.51 -4.35 -0.12", "Cu -5.02 0.01 -0.12"]}, "run_times": ["the RPA on PBEsol's orbitals, in the DFT code (72 atoms): 134 s on one H200.", "the RPA on PBEsol's orbitals, in the DFT code (64 atoms): 138 s on one H100.", "the RPA on PBEsol's orbitals, for the free adsorbate, in the DFT code (8 atoms): 24 s on one H100."]}